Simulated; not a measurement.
{"formula": "CaClF", "space_group": "P4/nmm", "property": "relaxed structure and formation energy", "method": {"name": "r²SCAN", "program": "dft", "known_error": "On oxides and halides in our tests, it missed measured formation enthalpies by 0.07 eV per atom and volumes by 1% on average. Its competing phases and elements may have used any of our builds. Put on one zero, their energies agreed within 0.13 meV per atom in nine of ten, but about one magnetic run in fifty ended in another state."}, "notes": ["A learned potential took the relaxation's first steps, and DFT finished it. No distortion of lower symmetry was looked for, except any that an order of spins or orbitals brings, so the crystal may be unstable against one.", "The hull is built from a list of measured and predicted phases of these elements, in the same method. Most of those were relaxed by a learned potential and then loosely by DFT, which in a few left the potential's cell as it was.", "The formation energy is relative to fcc Ca, Cl₂ molecules and F₂ molecules.", "Our list of phases has no other structure of this formula, so none was compared.", "The gap of a halide in r²SCAN is typically 25 to 35% too narrow, by our tests."], "structure": {"origin_choice": 2, "cell": {"a": 3.867, "c": 6.871}, "sites": [["Ca", "2c", 0.25, 0.25, 0.1932], ["Cl", "2c", 0.25, 0.25, 0.6465], ["F", "2a", 0.75, 0.25, 0]], "relaxed_in": "r²SCAN", "before_relaxation": {"source": "a measured one from the Crystallography Open Database", "space_group": "P4/nmm", "origin_choice": 2, "cell": {"a": 3.894, "c": 6.818}, "sites": [["Ca", "2c", 0.25, 0.25, 0.1962], ["Cl", "2c", 0.25, 0.25, 0.6432], ["F", "2a", 0.75, 0.25, 0]]}}, "values": {"formation_energy_eV_per_atom": -3.52, "energy_above_hull_meV_per_atom": 0, "cohesive_energy_eV_per_atom": 4.94, "band_gap_eV": 6.28, "gap_is_direct": false, "least_direct_gap_eV": 6.29, "density_g_per_cm3": 3.06, "volume_Å3_per_atom": 17.13, "magnetic_order": "none", "dimensions_of_bonding": 3, "is_polar": false, "nearest_neighbours_Å": {"Ca–F": 2.35, "Ca–Cl": 2.95}, "neighbours": {"Ca": "4 F at 2.35 Å and 5 Cl (4 at 2.95 and 1 at 3.11 Å)", "Cl": "5 Ca (4 at 2.95 and 1 at 3.11 Å)", "F": "4 Ca at 2.35 Å"}, "shortest_distances_of_other_pairs_Å": {"Ca–Ca": 3.81}, "lowest_mixture_of_other_formulas": [{"formula": "CaCl2", "space_group": "Pbcn", "share_of_atoms": 0.5, "formation_energy_eV_per_atom": -2.74, "structure_is_from": "the Materials Project"}, {"formula": "CaF2", "space_group": "Fm-3m", "share_of_atoms": 0.5, "formation_energy_eV_per_atom": -4.245, "structure_is_from": "the Materials Project"}], "energy_above_that_mixture_meV_per_atom": -28}, "measured": ["Measured at an unlisted temperature: a = 3.894 Å and c = 6.818 Å (Liebich and Nicollin, Acta Crystallographica B, 1977; COD 9011173). The relaxed volume is 0.6% smaller. In the measured cell, the relaxed fractional coordinates put every atom within 0.03 Å of its measured place.", "The measured refractive index is 1.635, for light polarised along c, on a natural crystal (quoted by Mindat).", "The measured refractive index is 1.668, for light polarised in the basal plane, on a natural crystal (quoted by Mindat).", "Measured: volume 17.23 Å³/atom (diffraction)."], "notes_on_the_results": {"notes": ["Through its 5 Cl and 4 F, Ca shares faces with 4 Ca, edges with 8 Ca, and corners with 4 Ca.", "The relaxed crystal is itself among the listed phases, one from the Materials Project, and the Materials Project or the COD lists a sample in its space group.", "No moments survive from a start with parallel spins.", "The band gap is indirect, from a point near k = (0.12, 0.12, 0) to Γ. At their nearest, the two edges' k-points lie 0.29 Å⁻¹ apart. The least direct gap lies at Γ. Here k is in the reciprocal axes of the conventional cell."]}, "run_times": {"relaxation_and_ground_state": ["r²SCAN single point, 2 runs (6 atoms): 6 s (100 k-points, spin-polarised) and 6 s (384 k-points) on 4 vCPUs (AMD EPYC).", "r²SCAN relaxation (6 atoms, 100 k-points, 5 steps): 7 s on 4 vCPUs (AMD EPYC).", "r²SCAN single point with band energies, 2 runs (6 atoms, 100 k-points): 4 s (bands at 12 k-points) and 7 s (bands at 79 k-points) on 4 vCPUs (AMD EPYC).", "Together these used 2.0 vCPU-minutes."]}}